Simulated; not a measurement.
{"formula": "IrPt3Zn4", "space_group": "P4/mmm", "property": "electric field gradients and quadrupole couplings", "method": {"name": "r²SCAN", "program": "dft", "known_error": "These runs use's own PAW data, which differ from the ground state's."}, "notes": ["The gradients are for atoms at rest. Vzz is the tensor's principal value of largest size. A coupling is the size of eQVzz/h, for the isotope's tabulated quadrupole moment Q (Stone, IAEA, INDC(NDS)-0833, 2021). A site's number counts its element's sites in the structure's order.", "Spin–orbit coupling is left out, which can move the gradients at and beside Ir and Pt. In our tests it moved some heavy elements' by next to nothing, and Bi's in Bi₂Se₃ by over half."], "values": {"sites": {"Ir": {"Vzz_1e21_V_per_m2": 11.6, "asymmetry": 0.0, "Vzz_axis": "along c", "isotope": "191Ir", "quadrupole_coupling_size_MHz": 230, "highest_NQR_line_MHz": 115}, "Pt1": {"Vzz_1e21_V_per_m2": 19.3, "asymmetry": 0.0}, "Pt2": {"Vzz_1e21_V_per_m2": 17.3, "asymmetry": 0.0}, "Zn1": {"Vzz_1e21_V_per_m2": -1.64, "asymmetry": 0.0, "isotope": "67Zn", "quadrupole_coupling_size_MHz": 4.84, "highest_NQR_line_MHz": 1.45}, "Zn2": {"Vzz_1e21_V_per_m2": -2.32, "asymmetry": 0.0, "isotope": "67Zn", "quadrupole_coupling_size_MHz": 6.85, "highest_NQR_line_MHz": 2.05}}}, "structure": {"cell": {"a": 2.852, "c": 13.807}, "sites": [["Ir", "1a", 0, 0, 0], ["Pt", "1b", 0, 0, 0.5], ["Pt", "2g", 0, 0, 0.2482], ["Zn", "2h", 0.5, 0.5, 0.1215], ["Zn", "2h", 0.5, 0.5, 0.3734]], "relaxed_in": "r²SCAN", "starting_structure": "a calculated one from the Alexandria database"}, "ground_state": {"method": "r²SCAN", "program": "dft", "energy_above_hull_meV_per_atom": 28, "magnetic_order": "none"}, "notes_on_the_results": {"notes": ["By Löwdin's projections in the DFT code, Ir's d orbitals hold 8.46 electrons, and dxy + dx²−y² − (dxz + dyz)/2 − dz² is −0.23, with z along the axis of Vzz. These counts move charge from anions to cations, so they compare only between sites with like neighbours, and to about 0.03 electron. A positive imbalance makes Vzz more positive, but uneven p orbitals, which aren't counted, often outweigh it.", "The gradient at Pt1 and Pt2 is what is left of large parts that cancel.", "The gradient at Ir is less sure than the known error says.", "At Pt1, Pt2, Zn1 and Zn2, a coarser mesh of k-points may change the gradient by up to a quarter, or by 0.04 × 10²¹ V/m² where it is small.", "We haven't compared a gradient at Pt1 and Pt2 with measurement, so the known error doesn't cover it."]}, "run_times": {"this_property": ["r²SCAN single point with electric field gradients (8 atoms, 3,528 k-points): 1.9 min on 4 vCPUs (Intel Xeon).", "r²SCAN single point with electric field gradients on a coarser k-mesh as a check (8 atoms, 1,734 k-points): 40 s on 4 vCPUs (Intel Xeon).", "r²SCAN single point (8 atoms, 864 k-points): 34 s on 4 vCPUs (AMD EPYC).", "Together these used 13 vCPU-minutes."]}}